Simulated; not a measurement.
{"formula": "LiNbO3", "space_group": "R3c", "property": "point defect", "of": {"defect": "Y on Nb's site"}, "method": {"name": "DD-RSH-CAM supercell at one k-point, with the atoms relaxed from where r²SCAN left them after a search in PBEsol, and corrected for its size, with r²SCAN's changes of energy in a larger supercell of 190 atoms", "program": "VASP 6.6.1, with our DFT code for the band gap and the permittivities, and pydefect 0.10.1 for the correction", "known_error": "This sort of defect wasn't checked systematically, but donors' levels deeper than 0.1 eV were 0.4 eV from measured ones on average, and anion vacancies' 0.2 eV; those tests had no larger supercell and no relaxation in the hybrid. This method failed a later check on impurities of many sorts, though it would have passed without the cases in Ge. It missed 6 of 24 measured levels, and we allowed at most a fifth. With each missed one put at a band edge, it was off by 19% of the gap on average, and a guess of mid-gap by 28%. That leaves out 82 more, which it hadn't settled or hadn't been run for. Of the 17 in hosts other than Ge it missed 3, and was off by 14%, against that guess's 25%."}, "notes": ["Charges from +4 to −2 were calculated, in a supercell of 80 atoms whose images lie 10.3 Å apart. There, at one mean-value k-point, away from Γ, VASP relaxed 48 defect structures with PBEsol, and then, with r²SCAN, the best at each charge that the defect held. A relaxation stops, often at its first step in the second functional, once it is predicted to gain under 4 meV more in the first or 8 meV in the second, and that gain is counted. One that runs out of steps may have up to 50 meV left. The size correction (after Kumagai and Oba) uses a static permittivity of 24 to 39 by axis.", "This Y has no valence electron left to give once the defect's charge is −2, so at +2 and +4 the further holes are on the host's atoms. Only the nearest neighbours are listed, so longer bonds may be left out.", "The remaining notes are on the crystal's structure and ground state.", "In a wide-gap oxide of Ti, V, Nb, Ta, Mo or W, the gap in r²SCAN is typically 0 to 15% below the measured edge of absorption, by our tests."], "structure": {"cell": {"a": 5.137, "c": 13.885}, "sites": [["Li", "6a", 0, 0, 0], ["Nb", "6a", 0, 0, 0.2178], ["O", "18b", 0.0448, 0.3436, 0.2808]], "relaxed_in": "r²SCAN", "starting_structure": "a measured one from the Crystallography Open Database"}, "values": {"host_band_gap_eV": 6.21, "stable_charges": [4, 2, -2], "further_charges_may_be_stable": true, "transition_levels": [{"charges": "+4/+2", "above_valence_band_eV": 1.9, "below_conduction_band_eV": 4.3}, {"charges": "+2/-2", "above_valence_band_eV": 2.2, "below_conduction_band_eV": 4.01}]}, "ground_state": {"method": "r²SCAN", "program": "our DFT code", "energy_above_hull_meV_per_atom": 0, "magnetic_order": "none"}, "notes_on_the_results": {"notes": ["VASP then relaxed the perfect cell and eight of the defect's structures in DD-RSH-CAM, on the same lattice. The perfect cell's atoms moved by up to 0.04 Å, which gained 0.47 eV, and the defect's structures were given the same moves beforehand. The valence-band top is the perfect cell's highest level, moved by r²SCAN's step from its k-point to the true top. The gap of 6.21 eV is DD-RSH-CAM's by our DFT code on r²SCAN's structure, plus the 0.15 eV by which relaxing widened it at the cell's k-point. DD-RSH-CAM's share of exact exchange falls from 100% at short range to 20% at long range, which is the inverse of the crystal's electronic permittivity, and is half way between at 0.3 Å. Where a band edge is made of d levels whose shell isn't full, DD-RSH-CAM's gap can be far too wide: by 1 to 3 eV in the monoxides from MnO to NiO (Liu et al., 2020, J. Phys.: Condens. Matter 32, 015502). In our tests it is 0.7 eV too wide in TiO₂, whose shell is empty, and in LiCoO₂, whose cobalt has no moment, it is 6.5 eV where HSE06 gives 4.2.", "With r²SCAN, VASP also relaxed the states that are stable or nearly so in a larger supercell, of 190 atoms whose images lie 13.7 Å apart, and corrected them likewise. That changed their energies by +0.17 eV at +4, +0.01 eV at +3, +0.08 eV at +2, +0.10 eV at +1, +0.05 eV at 0, −0.04 eV at −1 and −0.02 eV at −2. DD-RSH-CAM wasn't run in that cell, and its energies at those charges are given the same changes.", "As the Fermi level rises through the gap, the defect's charge goes from +4 to +2, then −2. (+4/+2) lies 1.90 eV above the valence-band top and 4.30 eV below the conduction-band bottom. It takes more than one electron at once (negative U), and there the charge +3 lies 0.47 eV higher. (+2/−2) lies 2.20 eV above the valence-band top and 4.01 eV below the conduction-band bottom. It takes more than one electron at once (negative U), and there the charge +1 lies 0.27 eV higher, 0 lies 0.56 eV higher and −1 lies 0.01 eV higher.", "Counting from the valence-band top, the study from r²SCAN's energies, in HSE06's gap of 5.0 eV, has (+4/+2) at 1.09 eV; (+2/−2) at 1.32 eV. That puts (+4/+2) 3.94 eV and (+2/−2) 3.71 eV below HSE06's conduction-band bottom.", "At a charge of −2, it has 6 O at 2.14 to 2.25 Å, where Nb had 6 O at 1.86 to 2.13 Å. At a charge of +2, it has 6 O at 2.10 to 2.55 Å, where Nb had 6 O at 1.86 to 2.13 Å, and one O atom has moved 2.0 Å off its site, and two O have formed a bond of 1.40 Å. At a charge of +4, it has 7 O at 2.12 to 2.50 Å, where Nb had 6 O at 1.86 to 2.13 Å, and one O atom has moved 2.0 Å off its site, and two O have formed a bond of 1.40 Å.", "At a charge of 0 it can rearrange, but the best such structure that was found misses being stable by 0.56 eV where it comes nearest: it has 6 O at 2.08 to 2.28 Å, where Nb had 6 O at 1.86 to 2.13 Å, and one O atom has moved 1.0 Å off its site, and two O have formed a bond of 1.46 Å.", "The defect's own relaxation in DD-RSH-CAM gained 0.24 eV at +4, 0.11 eV at +3, 0.19 eV at +2, 0.11 eV at +1, 0.08 eV at 0, 0.19 eV at −1 and 0.03 eV at −2.", "The following capture's numbers are only for information, and aren't settled, since one of its two states isn't counted as stable. At a charge of +2 the defect can capture an electron from the conduction-band bottom, which frees 3.74 eV. Its luminescence isn't settled, since a carrier has a wide orbital, which in so small a cell gains too much by exchange with itself, so these numbers are only for information. The atoms then rearrange, by 13.6 amu^½ Å in mass-weighted distance, and give 3.02 eV to phonons, so the emission peaks at 0.72 eV. Of that relaxation, 0.31 eV is the correction for the cell's size, mostly for the ions' polarisation beyond it. The motion and its forces are only those within the cell. An atom moves by 1.5 Å or more, so that distance is too long if a like site lies nearer. By the forces that set off that motion, the phonons' mean energy is 18 meV, and so the Huang–Rhys factor is 166. That makes the band 0.55 eV wide at half its height in the cold, and 0.95 eV at 300 K. The two states' parabolas cross 0.04 eV up, which is the classical barrier to capture without light. Any error in DD-RSH-CAM's gap passes into these energies. This capture is at the level (+2/+1), 2.47 eV above the valence-band top and 3.74 eV below the conduction-band bottom. That isn't among the levels above, since the state at a charge of +1 misses being stable by 0.27 eV where it comes nearest. In that state, with one unpaired electron and 92% of the atoms' spin on two O, it has 6 O at 2.05 to 2.29 Å, where Nb had 6 O at 1.86 to 2.13 Å, and lies 0.3 Å off the site, and one O atom has moved 1.3 Å off its site, and two O have formed a bond of 1.31 Å.", "The functionals r²SCAN, HSE06 and DD-RSH-CAM agree that this defect can turn positive (a donor level) or negative (an acceptor level), and that it is stable at a charge of +4, +2 and −2. A level counts here however deep it is, and needn't dope the crystal. Further charges may be stable in r²SCAN and DD-RSH-CAM. Of the levels that can be compared, (+4/+2) differs most: r²SCAN, HSE06 and DD-RSH-CAM put it 22%, 23% and 31% of the way up their gaps, and differ by 9% of the gap. These results aren't independent: each hybrid starts from r²SCAN's structures and spins and tries no other charge, and r²SCAN takes HSE06's band edges."]}, "run_times": {"this_property": ["Our DFT code, r²SCAN DFPT permittivity and Born charges with their ground state (10 atoms, 108 k-points, further k-points of its own for the field's response): 11 s on 4 vCPUs (Intel Xeon).", "Our DFT code, RPA@r²SCAN dielectric matrix at one q-point with its ground state (10 atoms, 4 k-points, 950 empty bands, 150 eV screening cutoff): 3 s on 16 vCPUs (AMD EPYC).", "Our DFT code, DD-RSH-CAM single point (10 atoms, 4×4×4 k-mesh): 25 s on 16 vCPUs (AMD EPYC).", "Our DFT code, DD-RSH-CAM's screened stand-in single point with band energies (10 atoms, 4×4×4 k-mesh, bands at 5 k-points): 25 s on 16 vCPUs (AMD EPYC).", "Our DFT code, r²SCAN single point (10 atoms, 108 k-points): 6 s on 4 vCPUs (AMD EPYC).", "Our DFT code, HSE06 single point with band energies (10 atoms, 4×4×4 k-mesh, bands at 5 k-points): 23 s on 16 vCPUs (AMD EPYC).", "Our DFT code, r²SCAN single point with band energies (10 atoms, 6×6×6 k-mesh, bands at 4 k-points): 8 s on 4 vCPUs (AMD EPYC).", "Our DFT code, r²SCAN DFPT Γ-point phonons, permittivity and Born charges with their ground state (10 atoms, 108 k-points, further k-points of its own for the field's response): 26 s on 4 vCPUs (AMD EPYC 9R45).", "pydefect, finite-size charge corrections, 65 runs: 2 to 4 s each on 4 vCPUs, summing to 2.7 min.", "Its runs, timed or not, include those on the perfect crystal, and the semilocal search for the defect's structures."]}}